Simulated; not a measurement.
{"material": "amorphous SiO₂/largely crystalline HfO₂ with an oxide layer of 50% Ag and 50% V", "family": "dipole layers between amorphous silica and largely crystalline hafnia", "design": {"dopant": "Ag", "codopant": "V", "share": 50}, "added_cations_1e14_per_cm2": {"Ag": 3.63, "V": 3.63}, "method": "Learned potentials made this structure. NEP89 quenched the two films, and PET-MAD relaxed them, and then, with every mass set to 25 u, melted the middle of the stack at 5000 K, held it at 3200 K for 4.5 ps, cooled it to 1400 K in 9 ps and then to 100 K, and relaxed it. r²SCAN at 500 eV (PAW, Γ point, dipole correction) then relaxed it for up to 12 steps, towards 0.12 eV/Å. Atoms tagged 0 stayed where the potentials put them, and those tagged 2 moved as one body. The undoped stacks' and crystalline oxides' values were calculated beforehand in the DFT code, with the same PAW files. A threshold shift is the vacuum step of a blank, which is the same stack with a layer of HfO₂, less this stack's.", "check_against_measurements": "This method missed its check: for six elements, differences between mean shifts were 0.32 V off, where 0.25 was allowed and predicting no change gives 0.44. That supports a large change's direction, and not its size. The other quantities are unchecked. No measured shift was compared for Ag. No measured shift was compared for V.", "limits": "There is no silicon channel, gate metal or fixed charge, and the layer was put at the interface by hand. The potentials have no explicit long-range electrostatics. PET-MAD's energies favour large dipoles more than r²SCAN's do, so it probably exaggerates differences between layers. The slab's free faces can set its gap. The melt's height is fixed by an assumed volume for each oxide, which the added thickness mostly repeats.", "note": "This is one small glass. Its step scatters from glass to glass by 0.6 to 1.2 V, depending on the layer, so only the mean of many is a prediction. A state's shares are as the DFT code divides it among the atoms, and another division would give other shares.", "zero_of_the_shifts": "The blank only adds HfO₂ to HfO₂, which should shift nothing, yet its vacuum step lies 0.26 ± 0.05 V from that of the stack with no layer, for an unknown cause. So the zero of these shifts is unsure by about that much, and those from the blank were mostly more negative than the measured ones.", "threshold_shift_of_all_cells_V": {"mean": -0.588, "standard_error": 0.077, "cells": 123, "mean_from_the_stack_with_no_layer": -0.32}, "r2SCAN": {"vacuum_step_hafnia_less_silica_eV": 0.059, "slab_gap_eV": 1.514, "highest_filled_state_shares": {"Si": 0.0, "O": 0.52, "Hf": 0.02, "Ag": 0.44, "V": 0.02}, "lowest_empty_state_shares": {"Si": 0.01, "O": 0.29, "Hf": 0.01, "Ag": 0.0, "V": 0.69}, "threshold_shift_V": -1.925, "largest_force_left_eV_per_angstrom": 0.093, "dopants": {"Ag": {"effective_coordination_number": 2.48, "oxygen_bond_angstrom": 2.259, "share_of_its_oxygens_on_Si": 0.29, "share_of_its_oxygens_on_Hf": 0.43}, "V": {"effective_coordination_number": 3.72, "oxygen_bond_angstrom": 1.707, "share_of_its_oxygens_on_Si": 0.38, "share_of_its_oxygens_on_Hf": 0.5}}, "Si_O_Si_bridges": 44, "oxygens_on_one_Si": 8, "O_O_bonds": 0}, "structure_from_the_learned_potentials": {"cell_angstrom": [10.5, 10.5, 29.0], "elements": "Si O O O O Si O Si O O O O O O O O Si O O O O Si Si O Si Si Si Si O O O O O O O O O Si O O O Si Si O O O Si O Si Si Si Si O O Si O O O O O O O Si Si O O Si Si O Si O O O O O O O Hf O O O O O O Hf Hf Hf Hf Hf Hf Hf O O Hf Hf Hf Hf Hf Hf Hf Hf Hf Hf O O O O O Hf O O O Hf O O Hf O O O O O O O O O O O O O Hf O O Hf O O O O O Hf O O O O O O O Ag Ag O V O Ag O V O O O V O Ag V O O O", "tags": "00000110011001011111111110001000100000011011111001110100100101001111111022111212111212111222212111111221221221112122111222122212221122221112211211111111111111111111", "positions_angstrom": [[9.438, 1.567, 7.316], [3.667, 6.087, 7.475], [10.252, 8.343, 5.695], [7.912, 2.169, 7.469], [0.241, 3.894, 8.597], [0.95, 6.973, 11.317], [3.653, 1.012, 14.052], [0.986, 3.529, 7.224], [6.335, 0.138, 7.23], [7.046, 5.766, 11.489], [4.19, 2.998, 10.679], [3.45, 8.221, 8.998], [4.907, 9.695, 5.338], [1.579, 2.409, 10.21], [9.073, 8.654, 8.195], [2.386, 3.283, 12.63], [9.373, 3.424, 14.147], [2.936, 0.886, 11.61], [0.966, 5.602, 10.454], [3.611, 9.241, 12.838], [2.496, 7.391, 11.484], [6.367, 6.958, 10.647], [5.195, 1.583, 13.782], [0.253, 6.708, 12.755], [10.218, 4.981, 9.626], [6.342, 1.71, 7.585], [2.511, 9.424, 8.408], [1.383, 8.343, 5.899], [9.168, 10.334, 13.531], [2.467, 2.821, 7.346], [5.47, 8.047, 7.279], [5.261, 2.635, 6.769], [9.181, 4.3, 10.642], [9.355, 0.16, 6.535], [1.267, 4.969, 6.549], [10.402, 2.577, 6.46], [9.43, 6.233, 8.935], [3.481, 10.419, 5.75], [10.253, 1.352, 8.71], [1.715, 10.294, 9.496], [5.539, 6.494, 9.334], [2.72, 5.62, 6.229], [2.824, 0.102, 13.013], [8.397, 4.152, 13.075], [5.934, 1.704, 9.23], [5.275, 7.758, 11.534], [2.786, 2.466, 11.273], [7.583, 8.795, 5.95], [6.082, 9.27, 6.415], [5.657, 2.275, 10.742], [3.845, 7.736, 12.35], [9.166, 7.723, 9.487], [2.229, 6.995, 5.465], [10.427, 0.667, 11.295], [9.071, 9.065, 6.606], [2.196, 9.582, 5.18], [10.245, 2.262, 13.435], [1.453, 8.596, 7.505], [3.56, 4.339, 5.562], [7.705, 7.888, 10.284], [3.37, 10.364, 7.39], [10.407, 8.014, 10.534], [4.518, 7.212, 8.288], [3.714, 2.834, 6.249], [6.069, 0.887, 14.901], [7.652, 0.94, 17.34], [10.356, 0.697, 12.933], [7.872, 4.376, 11.568], [1.277, 0.045, 13.485], [0.739, 1.03, 9.935], [5.629, 1.415, 12.187], [3.457, 1.497, 5.319], [0.366, 9.745, 21.794], [3.87, 1.971, 22.002], [8.324, 6.888, 14.223], [9.178, 0.507, 19.72], [5.64, 8.552, 20.079], [7.368, 0.499, 23.382], [3.702, 8.631, 18.218], [7.364, 9.745, 21.795], [2.405, 6.395, 16.748], [0.175, 5.752, 17.913], [0.734, 0.467, 17.812], [5.616, 6.906, 23.813], [7.495, 4.543, 19.715], [3.868, 0.497, 23.381], [9.134, 7.201, 18.634], [7.541, 9.986, 19.655], [2.185, 7.255, 18.635], [2.117, 8.336, 22.278], [9.117, 3.089, 22.298], [9.115, 4.463, 23.767], [2.118, 1.649, 23.818], [1.434, 4.582, 16.646], [5.617, 8.336, 22.278], [0.377, 9.964, 19.602], [5.51, 0.616, 16.985], [2.023, 1.901, 18.355], [5.66, 7.646, 18.164], [3.729, 4.529, 19.612], [3.887, 9.993, 19.642], [7.366, 5.755, 23.392], [3.866, 5.756, 23.392], [3.103, 8.457, 15.402], [9.116, 6.905, 23.813], [5.615, 9.71, 23.745], [0.387, 8.313, 18.31], [2.115, 4.463, 23.767], [5.618, 3.088, 22.299], [9.105, 3.324, 20.231], [5.607, 3.726, 20.035], [2.162, 0.596, 19.921], [0.366, 5.755, 23.391], [2.734, 5.008, 14.809], [3.865, 4.496, 21.813], [0.368, 0.499, 23.381], [5.745, 9.206, 16.693], [4.273, 6.265, 18.896], [8.106, 3.72, 17.936], [0.366, 4.497, 21.811], [5.616, 4.464, 23.766], [7.367, 4.498, 21.812], [2.147, 8.589, 20.201], [0.367, 1.974, 22.002], [9.12, 9.708, 23.746], [2.116, 6.905, 23.811], [5.754, 0.396, 19.108], [3.867, 7.219, 21.996], [0.366, 7.219, 21.994], [9.117, 8.334, 22.278], [0.517, 3.264, 17.921], [9.19, 5.807, 20.028], [2.119, 3.088, 22.298], [9.118, 1.648, 23.82], [7.366, 7.218, 21.995], [7.369, 1.973, 22.003], [4.044, 6.759, 13.597], [4.773, 3.17, 14.115], [0.25, 4.451, 19.645], [5.62, 1.648, 23.82], [2.118, 9.71, 23.746], [5.03, 6.756, 16.238], [9.149, 8.496, 20.196], [3.862, 9.744, 21.793], [1.956, 5.718, 19.875], [2.062, 3.193, 20.117], [8.163, 8.671, 12.566], [1.281, 9.609, 16.15], [3.674, 0.885, 17.754], [9.937, 6.452, 14.314], [0.118, 7.402, 15.411], [6.957, 8.146, 15.288], [7.136, 6.202, 18.553], [3.589, 6.911, 15.383], [5.923, 2.763, 16.806], [6.869, 3.275, 11.022], [2.039, 2.736, 15.476], [3.017, 3.433, 14.293], [3.01, 3.847, 17.786], [8.745, 10.342, 15.684], [7.571, 2.603, 16.828], [7.703, 8.625, 18.15], [8.45, 2.806, 15.293], [10.285, 4.648, 14.854]]}, "structure_after_r2SCAN": {"cell_angstrom": [10.5, 10.5, 29.0], "elements": "Si O O O O Si O Si O O O O O O O O Si O O O O Si Si O Si Si Si Si O O O O O O O O O Si O O O Si Si O O O Si O Si Si Si Si O O Si O O O O O O O Si Si O O Si Si O Si O O O O O O O Hf O O O O O O Hf Hf Hf Hf Hf Hf Hf O O Hf Hf Hf Hf Hf Hf Hf Hf Hf Hf O O O O O Hf O O O Hf O O Hf O O O O O O O O O O O O O Hf O O Hf O O O O O Hf O O O O O O O Ag Ag O V O Ag O V O O O V O Ag V O O O", "tags": "00000110011001011111111110001000100000011011111001110100100101001111111022111212111212111222212111111221221221112122111222122212221122221112211211111111111111111111", "positions_angstrom": [[9.438, 1.567, 7.316], [3.667, 6.087, 7.475], [10.252, 8.343, 5.695], [7.912, 2.169, 7.469], [0.241, 3.894, 8.597], [1.046, 7.018, 11.266], [3.78, 1.027, 13.929], [0.986, 3.529, 7.224], [6.335, 0.138, 7.23], [7.062, 5.753, 11.434], [4.254, 3.014, 10.59], [3.45, 8.221, 8.998], [4.907, 9.695, 5.338], [1.612, 2.382, 10.17], [9.073, 8.654, 8.195], [2.489, 3.238, 12.543], [9.47, 3.402, 14.012], [3.069, 0.862, 11.486], [1.027, 5.64, 10.404], [3.708, 9.239, 12.782], [2.592, 7.453, 11.357], [6.421, 6.967, 10.608], [5.349, 1.531, 13.66], [0.475, 6.811, 12.758], [10.255, 5.004, 9.629], [6.342, 1.71, 7.585], [2.511, 9.424, 8.408], [1.383, 8.343, 5.899], [9.312, 10.34, 13.614], [2.467, 2.821, 7.346], [5.47, 8.047, 7.279], [5.261, 2.635, 6.769], [9.256, 4.337, 10.684], [9.355, 0.16, 6.535], [1.267, 4.969, 6.549], [10.402, 2.577, 6.46], [9.43, 6.233, 8.935], [3.481, 10.419, 5.75], [10.253, 1.352, 8.71], [1.713, 10.284, 9.482], [5.56, 6.494, 9.31], [2.72, 5.62, 6.229], [2.934, 0.11, 12.905], [8.353, 4.07, 13.039], [5.947, 1.661, 9.191], [5.37, 7.844, 11.456], [2.862, 2.442, 11.18], [7.583, 8.795, 5.95], [6.082, 9.27, 6.415], [5.715, 2.284, 10.673], [3.929, 7.75, 12.251], [9.207, 7.728, 9.488], [2.229, 6.995, 5.465], [10.425, 0.613, 11.256], [9.071, 9.065, 6.606], [2.196, 9.582, 5.18], [10.375, 2.299, 13.255], [1.453, 8.596, 7.505], [3.56, 4.339, 5.562], [7.753, 7.905, 10.274], [3.37, 10.364, 7.39], [10.464, 8.029, 10.496], [4.518, 7.212, 8.288], [3.714, 2.834, 6.249], [6.218, 0.762, 14.719], [7.863, 0.835, 17.206], [10.443, 0.696, 12.903], [7.894, 4.371, 11.532], [1.398, 0.078, 13.374], [0.743, 1.018, 9.926], [5.752, 1.37, 12.057], [3.457, 1.497, 5.319], [0.611, 9.631, 21.583], [4.115, 1.857, 21.791], [8.436, 6.93, 13.927], [9.416, 0.393, 19.525], [5.896, 8.434, 19.85], [7.614, 0.384, 23.172], [3.943, 8.552, 18.018], [7.61, 9.63, 21.584], [2.576, 6.324, 16.556], [0.363, 5.621, 17.707], [0.884, 0.376, 17.573], [5.862, 6.791, 23.602], [7.728, 4.46, 19.518], [4.113, 0.383, 23.17], [9.383, 7.089, 18.405], [7.778, 9.872, 19.441], [2.463, 7.156, 18.466], [2.362, 8.222, 22.067], [9.362, 2.975, 22.087], [9.36, 4.349, 23.556], [2.363, 1.534, 23.607], [1.62, 4.497, 16.476], [5.862, 8.221, 22.067], [0.592, 9.834, 19.424], [5.736, 0.524, 16.812], [2.23, 1.809, 18.134], [5.898, 7.537, 17.948], [3.961, 4.419, 19.406], [4.117, 9.896, 19.457], [7.611, 5.641, 23.182], [4.111, 5.642, 23.181], [3.346, 8.36, 15.23], [9.361, 6.79, 23.602], [5.86, 9.596, 23.534], [0.654, 8.198, 18.135], [2.36, 4.349, 23.556], [5.863, 2.973, 22.088], [9.335, 3.226, 20.018], [5.845, 3.632, 19.816], [2.368, 0.481, 19.673], [0.612, 5.64, 23.18], [2.916, 4.91, 14.661], [4.11, 4.381, 21.602], [0.613, 0.384, 23.17], [5.96, 9.108, 16.509], [4.5, 6.167, 18.684], [8.342, 3.65, 17.738], [0.611, 4.382, 21.6], [5.862, 4.349, 23.556], [7.612, 4.383, 21.601], [2.403, 8.489, 20.005], [0.612, 1.86, 21.792], [9.365, 9.594, 23.535], [2.361, 6.79, 23.6], [5.963, 0.298, 18.938], [4.112, 7.105, 21.785], [0.611, 7.104, 21.784], [9.362, 8.22, 22.067], [0.726, 3.156, 17.731], [9.423, 5.714, 19.821], [2.364, 2.973, 22.087], [9.363, 1.533, 23.609], [7.612, 7.104, 21.784], [7.614, 1.859, 21.793], [4.145, 6.67, 13.4], [4.96, 3.12, 13.971], [0.468, 4.345, 19.457], [5.865, 1.534, 23.609], [2.363, 9.596, 23.535], [5.236, 6.623, 16.031], [9.383, 8.391, 19.978], [4.107, 9.63, 21.582], [2.193, 5.602, 19.667], [2.315, 3.073, 19.9], [8.028, 9.072, 12.44], [1.923, 9.635, 16.146], [3.889, 0.798, 17.532], [10.011, 6.474, 14.214], [0.03, 7.371, 15.438], [7.247, 8.252, 15.092], [7.372, 6.111, 18.343], [3.79, 6.795, 15.212], [6.144, 2.647, 16.609], [6.932, 3.29, 10.877], [2.196, 2.633, 15.347], [3.19, 3.33, 14.173], [3.214, 3.757, 17.578], [9.555, 10.16, 15.961], [7.795, 2.487, 16.688], [7.976, 8.537, 17.906], [8.677, 2.653, 15.171], [10.362, 4.651, 14.665]]}, "run_times": ["melt and quench of 2 cells with the learned potential PET-MAD, 64 runs (164 atoms): 2,254 to 5,257 s each on 4 vCPUs (AMD EPYC, Intel Xeon).", "r²SCAN relaxation, 126 runs (164 atoms): 85 to 1,202 s each on 16 vCPUs (AMD EPYC, Intel Xeon).", "HSE06 single point, 4 runs (164 atoms): 884 to 1,703 s each on 16 vCPUs (Intel Xeon)."]}